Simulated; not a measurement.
{"formula": "LaRh3Sn2", "space_group": "P6/mmm", "property": "orbital make-up of the electronic states", "method": {"name": "r²SCAN, with Löwdin's projections of the states", "program": "our DFT code", "known_error": "In our tests on 61 crystals, our DFT code and VASP agreed within 0.05 eV on a centre and 1 point on a share nine times in ten, but another choice of orbitals often changes a share by 10 to 60% of itself, and typically moves a centre by 0.1 eV, or by 0.3 for an early metal's d and 0.7 for a metal's p."}, "notes": ["Our DFT code projects the states on free atoms' orbitals, made orthogonal by Löwdin's method, and our own script averages over energy, so counts and shares are approximate.", "A shell's centre is the mean energy of the middle 80% of its filled states, over all its element's atoms, and its marks are the means around their 10% and 90% points. Its count includes its share of the bonds, so a formally empty shell has one too.", "Energies are from the Fermi level, and states are counted down to −12 eV, or −17 for La 5d, Sn 5s and Sn 5p. A shell may have gaps between its marks, so its centre is a mean and needn't be a level. Weight in a distant band can pull a mark far out, and the centre too.", "Densities of states are of both spins, and are converged to about 5%, except beside narrow peaks and in dips. Those at the Fermi level are averaged over about 0.1 eV, so beside a steep edge they take in its tail.", "The rest of the states lies in shells that aren't named, such as most elements' outer s, or in no orbital, as between the atoms. Most metals' empty p shells aren't projected on, so their neighbours' counts and shares take in part of that weight.", "The d shell of La is wide enough to take in part of the neighbours' states, so its weight in the filled states and at the Fermi level can be too high.", "The f shell of La is empty in the free atom, so its count is mixed in from other states, and its weight in the filled states and at the Fermi level depends much on the projection.", "These states are calculated without spin–orbit coupling, which would split Sn 5p."], "caution": "The crystal's structure or ground state is in some doubt; see the notes after the results.", "values": {"filled_shells": {"La 5d": {"electrons_per_atom": 1.9, "centre_eV": -2.56, "lower_mark_eV": -6.8, "upper_mark_eV": -0.6}, "La 4f": {"electrons_per_atom": 0.2, "centre_eV": -1.72, "lower_mark_eV": -4.2, "upper_mark_eV": -0.3}, "Rh 4d": {"electrons_per_atom": 8.4, "centre_eV": -2.38, "lower_mark_eV": -4.3, "upper_mark_eV": -1.0}, "Sn 5s": {"electrons_per_atom": 1.3, "centre_eV": -8.28, "lower_mark_eV": -9.7, "upper_mark_eV": -4.2}, "Sn 5p": {"electrons_per_atom": 2.6, "centre_eV": -3.56, "lower_mark_eV": -5.8, "upper_mark_eV": -0.8}}, "states_at_the_fermi_level_per_eV_per_atom": 0.42, "mean_states_per_eV_per_atom_in_ranges_from_the_fermi_level": {"−1.5 to 0 eV": 0.93, "−0.3 to 0 eV": 0.47, "0 to 0.3 eV": 0.29, "0 to 1.5 eV": 0.68}, "shares_at_the_fermi_level_percent": {"Rh 4d": 37, "Sn 5p": 26, "La 5d": 20, "Sn 5s": 4, "La 4f": 2, "the rest": 11}, "states_at_the_fermi_level_per_eV_per_atom_of_its_element": {"La 5d": 0.51, "La 4f": 0.05, "Rh 4d": 0.31, "Sn 5s": 0.053, "Sn 5p": 0.32}}, "structure": {"cell": {"a": 5.855, "c": 4.059}, "sites": [["La", "1a", 0, 0, 0], ["Rh", "3g", 0.5, 0, 0.5], ["Sn", "2c", "1/3", "2/3", 0]], "relaxed_in": "r²SCAN", "starting_structure": "a calculated one from the Open Quantum Materials Database"}, "ground_state": {"method": "r²SCAN", "program": "our DFT code", "energy_above_hull_meV_per_atom": 56, "magnetic_order": "none"}, "notes_on_the_results": {"notes": ["Within 1.5 eV of the Fermi level the density of states, per eV and atom and averaged over about 0.1 eV, is highest (2.28) at the lower end of that range. Within 1.5 eV of the Fermi level it is lowest (0.26) at +0.25 eV.", "The remaining notes are on the crystal's structure and ground state.", "The crystal lies 56 meV per atom above another structure of this formula, one built by analogy with a form of CaRh₃Sn₂, in space group P6mm."]}, "run_times": {"this_property": ["Our DFT code, r²SCAN single point with density of states (6 atoms, 441 k-points, 2,704-point k-mesh for the density of states): 27 s on 4 vCPUs (AMD EPYC)."]}}